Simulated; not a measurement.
{"material": "amorphous Si₆₂Al₃₈ oxynitride with 6% N", "family": "silicate glasses and oxynitrides", "design": {"base": "Si", "second": "Al", "second_percent": 38, "third": null, "third_percent": 0, "fourth": null, "fourth_percent": 0, "nitrogen": 6}, "nominal_atomic_percent": {"Al": 13.78, "N": 3.82, "O": 59.91, "Si": 22.49}, "method": "One cell of this glass, which learned potentials quenched from the melt and DFT then relaxed. One cell's values scatter about the glass's. Springs kept the hot anions from pairing. So fast a quench leaves more disorder than a real glass has, and the composition may really crystallise or unmix. VASP then calculated the cells in r²SCAN+rVV10 at one k-point, without spin. A cell counts as relaxed if no force is over 0.15 eV/Å. A learned potential proposes how the ions follow a strain or a field, and directions in which it slides are pinned. That can leave one cell's modulus a fifth too high. The moduli are Voigt's averages, an upper bound. Neighbours are counted within 1.32 times the cation's usual distance to its three nearest anions, and their means are over the cations. The mean bond length averages each kind of bond's median. The formation energy is from the elements' crystals and molecules, whose runs had their own cutoff and k-meshes, with no correction. The electrons' responses are plain r²SCAN's. The spectrum is of independent electrons on a finer mesh, with the empty bands raised by HSE06's shift. Tauc's line is fitted where α is 30,000 to 200,000 per cm, and no gap is given where it ends well below the cells' lowest transitions. The index is at 633 nm, from ε∞ in a finite field, with that spectrum's dispersion.", "check_against_measurements": {"summary": "Against measurements on dense films and bulk glasses of oxides and oxynitrides, this method's mean error, and its root-mean-square error in a change, were: density 1% low and 5% (45 cases); Young's modulus 18% low and 21% (29 cases); index 1% high and 3% (34 cases); dielectric constant κ 3% low and 37% (76 cases); Tauc gap 13% low and 23% (31 cases, and 1 with no value). Over amorphous materials of all sorts, they were 1% high and 2% for 50 bond lengths, and 1% high and 13% for 53 coordination numbers. No formation energy or thermal conductivity was compared.", "properties": {"density": {"bar": "met", "least_change_taken_as_resolved": "12%"}, "Young's modulus": {"bar": "missed, with an error in a change of 21% (23% among films), against a bar of 11% and 64% for predicting no change", "least_change_taken_as_resolved": "26%"}, "refractive index": {"bar": "missed, with an error in a change of 4.1% among films, against a bar of 3.5% and 19% for predicting no change", "least_change_taken_as_resolved": "7%"}, "dielectric constant κ": {"bar": "missed, with an error in a change of 37% (45% among films), against a bar of 15% and 90% for predicting no change", "least_change_taken_as_resolved": "57%"}, "Tauc gap": {"bar": "missed, with an error in a change of 23%, against a bar of 9% and 39% for predicting no change", "least_change_taken_as_resolved": "26%"}, "mean bond length": {"bar": "missed, with an error in a change of 2.7% among films, against a bar of 2% and 22% for predicting no change", "least_change_taken_as_resolved": "4%"}, "mean coordination number": {"bar": "missed, with an error in a change of 13% (15% among films), against a bar of 10% and 69% for predicting no change", "least_change_taken_as_resolved": "17%"}}}, "atoms_in_the_cell": {"Al": 14, "N": 4, "O": 61, "Si": 23}, "density_g_per_cm3": 2.559, "youngs_modulus_gpa": 91.661, "mean_coordination": 3.973, "mean_bond_length_angstrom": 1.673, "formation_energy_ev_per_atom": -2.868, "static_dielectric_constant": 5.928, "refractive_index": 1.57, "tauc_gap_ev": 5.956, "bulk_modulus_gpa": 69.817, "shear_modulus_gpa": 35.772, "electronic_dielectric_constant": 2.431, "hse06_gap_between_levels_at_gamma_ev": 4.526, "failures": [], "structure_from_the_learned_potential": {"cubic_cell_side_angstrom": 11.013, "positions_angstrom": {"Al": [[5.768, 4.29, 1.749], [2.117, 6.074, 7.244], [4.709, 3.183, 10.006], [1.84, 10.191, 2.184], [4.88, 7.142, 8.232], [0.953, 5.717, 4.392], [8.876, 1.492, 4.043], [3.812, 5.76, 10.887], [5.135, 8.627, 10.732], [1.063, 1.646, 11.009], [2.788, 7.92, 5.04], [7.184, 2.364, 0.758], [4.642, 1.71, 2.686], [3.044, 2.135, 5.286]], "N": [[9.825, 7.487, 1.216], [1.683, 6.709, 5.648], [8.589, 5.581, 3.363], [2.262, 4.978, 3.279]], "O": [[9.071, 9.737, 10.91], [3.858, 7.25, 3.904], [3.272, 3.544, 6.172], [4.034, 5.817, 7.265], [5.288, 0.003, 6.177], [8.431, 8.273, 3.425], [6.573, 8.746, 9.778], [1.294, 8.665, 1.641], [8.955, 10.853, 3.545], [5.843, 10.654, 3.481], [3.42, 2.756, 2.058], [3.905, 1.717, 10.42], [3.617, 6.446, 1.422], [4.407, 7.137, 9.972], [8.916, 6.467, 5.914], [3.356, 0.009, 7.756], [2.857, 4.516, 10.068], [0.082, 8.417, 9.961], [5.884, 0.23, 8.625], [8.115, 0.971, 0.899], [3.365, 9.804, 2.922], [3.99, 9.942, 10.427], [0.207, 4.457, 10.09], [1.02, 9.827, 7.793], [8.33, 3.832, 5.587], [9.76, 8.976, 5.496], [1.106, 3.247, 1.296], [7.509, 4.168, 1.191], [6.486, 2.368, 10.111], [5.811, 3.891, 6.024], [9.966, 4.584, 1.356], [5.474, 8.814, 1.445], [10.65, 4.696, 4.849], [4.799, 3.526, 8.351], [7.19, 1.562, 4.998], [2.137, 0.36, 0.75], [10.978, 6.915, 3.244], [10.647, 7.579, 7.548], [8.687, 7.269, 9.834], [10.334, 1.558, 4.994], [8.428, 0.762, 9.353], [5.077, 4.486, 0.154], [2.675, 9.485, 5.683], [8.806, 2.823, 2.966], [1.671, 2.442, 3.999], [2.055, 7.402, 8.422], [1.479, 2.351, 9.492], [1.457, 4.575, 7.808], [4.815, 8.808, 7.646], [1.09, 6.035, 0.946], [1.761, 0.851, 5.86], [5.063, 5.055, 3.078], [6.004, 2.539, 2.041], [6.523, 6.574, 8.291], [4.343, 1.577, 4.355], [7.286, 2.232, 7.526], [8.191, 8.45, 7.579], [0.884, 0.022, 3.359], [4.661, 0.341, 1.475], [10.546, 0.933, 0.011], [7.397, 9.913, 5.327]], "Si": [[1.536, 3.943, 9.252], [0.344, 4.637, 0.639], [9.125, 5.141, 5.009], [2.162, 10.454, 6.83], [6.317, 0.039, 4.984], [4.881, 10.411, 7.639], [2.135, 3.431, 2.677], [9.627, 8.246, 10.701], [8.727, 4.26, 2.296], [7.014, 1.363, 8.873], [8.684, 9.542, 4.407], [3.716, 5.957, 2.95], [0.738, 1.104, 4.501], [7.096, 2.937, 6.097], [7.456, 7.751, 8.87], [0.739, 8.323, 8.463], [0.455, 7.345, 1.668], [9.365, 7.864, 6.636], [9.083, 0.327, 10.804], [3.704, 0.325, 0.091], [9.27, 7.071, 2.791], [4.496, 4.21, 6.962], [4.866, 9.917, 2.393]]}}, "structure_relaxed_by_dft": {"cubic_cell_side_angstrom": 11.008, "positions_angstrom": {"Al": [[5.762, 4.29, 1.739], [2.11, 6.08, 7.235], [4.736, 3.163, 10.001], [1.837, 10.189, 2.188], [4.867, 7.141, 8.219], [0.959, 5.71, 4.392], [8.866, 1.495, 4.042], [3.8, 5.753, 10.871], [5.125, 8.614, 10.725], [1.076, 1.648, 11.004], [2.786, 7.927, 5.035], [7.199, 2.364, 0.764], [4.647, 1.705, 2.685], [3.035, 2.128, 5.283]], "N": [[9.823, 7.486, 1.217], [1.677, 6.719, 5.64], [8.581, 5.579, 3.368], [2.267, 4.975, 3.278]], "O": [[9.069, 9.73, 10.892], [3.85, 7.25, 3.896], [3.258, 3.533, 6.18], [4.023, 5.815, 7.256], [5.288, 0.012, 6.18], [8.443, 8.263, 3.441], [6.57, 8.735, 9.783], [1.301, 8.658, 1.643], [8.943, 10.852, 3.544], [5.838, 10.654, 3.478], [3.423, 2.748, 2.056], [3.908, 1.712, 10.412], [3.619, 6.438, 1.413], [4.407, 7.128, 9.96], [8.934, 6.472, 5.912], [3.358, 0.032, 7.755], [2.823, 4.532, 10.067], [0.094, 8.405, 9.972], [5.885, 0.232, 8.632], [8.123, 0.967, 0.901], [3.362, 9.804, 2.928], [3.983, 9.93, 10.417], [0.176, 4.425, 10.083], [1.024, 9.83, 7.807], [8.321, 3.836, 5.585], [9.765, 8.991, 5.505], [1.108, 3.233, 1.292], [7.504, 4.177, 1.184], [6.491, 2.361, 10.112], [5.8, 3.894, 6.023], [9.973, 4.568, 1.378], [5.468, 8.798, 1.442], [10.65, 4.685, 4.836], [4.788, 3.53, 8.353], [7.184, 1.567, 4.991], [2.141, 0.36, 0.757], [10.98, 6.897, 3.235], [10.645, 7.586, 7.559], [8.683, 7.257, 9.825], [10.318, 1.57, 4.996], [8.442, 0.762, 9.342], [5.064, 4.479, 0.147], [2.681, 9.484, 5.695], [8.782, 2.82, 2.961], [1.668, 2.436, 3.99], [2.066, 7.401, 8.42], [1.484, 2.346, 9.481], [1.438, 4.591, 7.803], [4.808, 8.81, 7.644], [1.085, 6.029, 0.923], [1.755, 0.849, 5.855], [5.072, 5.057, 3.077], [6.0, 2.537, 2.026], [6.512, 6.574, 8.276], [4.342, 1.578, 4.355], [7.281, 2.227, 7.518], [8.187, 8.451, 7.577], [0.873, 0.018, 3.358], [4.663, 0.337, 1.471], [10.557, 0.928, 0.011], [7.385, 9.903, 5.324]], "Si": [[1.52, 3.942, 9.241], [0.342, 4.623, 0.635], [9.125, 5.141, 5.008], [2.16, 10.46, 6.835], [6.312, 0.045, 4.983], [4.879, 10.415, 7.64], [2.138, 3.429, 2.672], [9.625, 8.236, 10.695], [8.718, 4.263, 2.3], [7.022, 1.36, 8.87], [8.682, 9.541, 4.413], [3.717, 5.952, 2.944], [0.726, 1.108, 4.498], [7.088, 2.94, 6.094], [7.45, 7.745, 8.865], [0.749, 8.324, 8.471], [0.461, 7.337, 1.657], [9.37, 7.87, 6.639], [9.092, 0.325, 10.797], [3.703, 0.321, 0.091], [9.276, 7.064, 2.793], [4.482, 4.209, 6.962], [4.865, 9.908, 2.391]]}}, "run_times": ["melt and quench on the learned potential PET-MAD-S 1.6 (with VASP's single points, to correct its pressure), 6 runs (102 atoms): 4,961 to 6,926 s each on 4 vCPUs (AMD EPYC).", "r²SCAN+rVV10 relaxation in VASP, 6 runs (102 atoms): 308 to 560 s each on 16 vCPUs (AMD EPYC).", "r²SCAN response to a field in VASP, 4 runs (102 atoms): 523 to 1,466 s each on 16 vCPUs (AMD EPYC, Intel Xeon).", "r²SCAN response to a field in VASP (again, by damped steps, as the Born charges had missed their sum rule), 4 runs (102 atoms): 1,417 to 3,147 s each on 16 vCPUs (AMD EPYC).", "r²SCAN+rVV10 force constants in VASP, 4 runs (102 atoms): 395 to 1,579 s each on 16 vCPUs (AMD EPYC, Intel Xeon).", "r²SCAN+rVV10 elastic constants in VASP, 6 runs (102 atoms): 931 to 1,757 s each on 16 vCPUs (AMD EPYC, Intel Xeon).", "HSE06 levels in VASP, 4 runs (102 atoms): 133 to 199 s each on 16 vCPUs (AMD EPYC).", "r²SCAN optical spectrum in VASP, 4 runs (102 atoms): 485 to 870 s each on 16 vCPUs (AMD EPYC)."]}